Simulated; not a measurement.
{"formula": "NiGa2GeO6", "space_group": "C2/c", "property": "lattice thermal conductivity", "of": {"temperature_K": 600}, "method": {"name": "the phonons' Boltzmann equation with three-phonon, four-phonon and isotope scattering but none by spins, and wave-like tunnelling between branches, on forces from r²SCAN+U", "program": "The DFT code, phono3py 4.13 and FourPhonon 1.3, with our own scripts for the force constants", "known_error": "In our test of r²SCAN near 300 K on 44 crystals that are bonded in three dimensions, it lay typically 13% above single crystals' measured values and 50% above polycrystals', and one in ten was off by a factor of 2. None of those was a metal or a magnet, or held hydrogen."}, "notes": ["The crystal is taken as perfectly ordered, and any mixing of its elements on one kind of site, as in a solid solution, would usually lower the conductivity, and greatly if their masses differ widely.", "The conductivity is a mean over directions, for the perfect lattice as it is at 0 K, whether or not that survives to this temperature.", "The force constants were fitted to the forces in 36 randomly displaced supercells, with Born charges found by perturbation theory with PBEsol+U, on the crystal as relaxed in that, with a U of 6.2 eV on Ni.", "The forces are those of the antiferromagnetic state that was calculated, at 0 K. Heat that the spins carry is left out, and so is their scattering of phonons. That scattering would lower the lattice's part, above all where the spins are disordered. In our test at 300 K, MnF₂, MnO and MnTe, and NiO and Fe₂O₃ with a U, came out at 0.7 to 1.4 times their measured conductivities, but Cr₂O₃ at 3.4 times.", "The strongest bonds set the cubic forces' share, which says little of a loosely held atom.", "The carriers' medians are weighted by the heat that each mode carries, and that of the free path needn't be the product of the other two. These medians follow whichever modes still carry the heat, so more scattering can raise them.", "Branches are counted from the lowest at each wavevector.", "The phonons' mesh has 350 wavevectors, and a listed mode's share of the heat is that of all its equivalent wavevectors together. The modes nearest Γ also stand for the longer waves that the mesh misses, so their shares, and those of the lowest frequencies, depend on the mesh.", "Tunnelling between branches is in the conductivity, and is left out of the shares of the heat and of the medians.", "An element's sites are numbered in the order in which the structure lists them.", "The heat capacity and the diffusivity too are the vibrations' alone.", "Wavevectors q are in the reciprocal axes of the conventional cell.", "The remaining notes are on the crystal's structure and ground state.", "In our tests on oxides of divalent Mn or Ni, the gap in r²SCAN with a U was mostly too narrow, by up to 1.8 eV.", "r²SCAN+U can choose the wrong magnetic order, or give one to a crystal that really has none."], "values": {"conductivity_W_per_m_K": 9.6, "conductivity_by_axis_W_per_m_K": {"a": 8.2, "b": 9.0, "c": 12}, "isotopically_pure_conductivity_W_per_m_K": 9.7, "conductivity_in_100_nm_grains_W_per_m_K": 5.8, "conductivity_by_axis_within_one_100_nm_grain_W_per_m_K": {"a": 4.6, "b": 5.4, "c": 7.3}, "frequency_below_which_heat_is_carried_in_100_nm_grains_cm-1": {"50%": 90, "90%": 232}, "percent_of_heat_by_the_lowest_three_branches_in_100_nm_grains": 71, "lattice_thermal_diffusivity_mm2_per_s": 2.6, "isochoric_heat_capacity_MJ_per_m3_K": 3.64, "heat_carriers": {"median_free_path_nm": 67, "median_speed_km_per_s": 3.8, "median_lifetime_ps": 13, "percent_of_heat_capacity_that_carries_half_the_heat": 0.44}, "frequency_below_which_heat_is_carried_cm-1": {"50%": 72, "90%": 184}, "percent_of_heat_by_frequency_cm-1": {"0 to 50": 22, "50 to 75": 32, "75 to 100": 20, "100 to 125": 9, "125 to 150": 3, "150 to 175": 3, "175 to 200": 2, "200 to 225": 2, "225 to 250": 2, "over 250": 5}, "percent_of_heat_by_branch": {"1": 25, "2": 34, "3": 24, "4": 2, "5": 1, "6": 1, "7 to 60": 13}, "modes_that_carry_the_most_heat": [{"branch": 3, "at": "q = (1/5, 0, 0)", "equivalent_wavevectors": 2, "frequency_cm-1": 53, "speed_km_per_s": 7.2, "lifetime_ps": 36, "percent_of_heat": 3.6}, {"branch": 2, "at": "q = (0, 1/5, 0)", "equivalent_wavevectors": 2, "frequency_cm-1": 33, "speed_km_per_s": 4.2, "lifetime_ps": 87, "percent_of_heat": 3.4}, {"branch": 2, "at": "q = (1/5, 1/5, 0)", "equivalent_wavevectors": 4, "frequency_cm-1": 43, "speed_km_per_s": 4.1, "lifetime_ps": 46, "percent_of_heat": 2.9}, {"branch": 3, "at": "q = (0, 1/5, 0)", "equivalent_wavevectors": 2, "frequency_cm-1": 55, "speed_km_per_s": 7.0, "lifetime_ps": 25, "percent_of_heat": 2.7}, {"branch": 2, "at": "q = (0, 0, 1/7)", "equivalent_wavevectors": 2, "frequency_cm-1": 39, "speed_km_per_s": 4.1, "lifetime_ps": 55, "percent_of_heat": 2.6}, {"branch": 3, "at": "q = (0, 1/5, 1/7)", "equivalent_wavevectors": 4, "frequency_cm-1": 90, "speed_km_per_s": 6.9, "lifetime_ps": 13, "percent_of_heat": 2.6}, {"branch": 3, "at": "q = (1/5, 1/5, 0)", "equivalent_wavevectors": 4, "frequency_cm-1": 71, "speed_km_per_s": 6.5, "lifetime_ps": 16, "percent_of_heat": 2.5}, {"branch": 3, "at": "q = (0, 0, 1/7)", "equivalent_wavevectors": 2, "frequency_cm-1": 72, "speed_km_per_s": 7.5, "lifetime_ps": 16, "percent_of_heat": 2.5}], "heat_capacity_weighted_anharmonic_linewidth_percent_of_frequency": 2.1, "cubic_forces_at_classical_thermal_displacements_percent_of_harmonic": 20, "four_phonon_percent_of_heat_carrying_phonons_scattering": 6, "tunnelling_percent_of_conductivity": 6}, "structure": {"cell": {"a": 9.361, "b": 8.756, "c": 5.116, "beta": 98.01}, "sites": [["Ni", "4e", 0, 0.0858, 0.25], ["Ga", "8f", 0.1879, 0.4022, 0.2951], ["Ge", "4e", 0, 0.7361, 0.25], ["O", "8f", 0.106, 0.252, 0.082], ["O", "8f", 0.1136, 0.1006, 0.6285], ["O", "8f", 0.1284, 0.4129, 0.6298]], "relaxed_in": "r²SCAN+U (U = 2.4 eV on Ni)", "starting_structure": "a calculated one from the Alexandria database"}, "ground_state": {"method": "r²SCAN+U", "program": "dft", "energy_above_hull_meV_per_atom": 30, "magnetic_order": "antiferromagnetic"}, "notes_on_the_results": {"notes": ["The conductivity would be 6% higher without four-phonon scattering, and unchanged in the relaxation-time approximation.", "Our own correction for the longest sound waves, which phono3py's mesh samples poorly, gives 17% of the conductivity.", "The grains' walls are taken to scatter every phonon. The conductivity in grains includes 0.62 W/(m K) of tunnelling, which was calculated again with the walls' scattering added to the modes' widths. The values by axis within one grain include tunnelling.", "Tunnelling isn't calculated again for the mean values without four-phonon scattering and with one isotope of each element, but is held at 0.62 W/(m K).", "By the fitted force constants, the lowest optical mode at Γ is 119 cm⁻¹, with 60% of its kinetic energy on Ga, 21% on Ge and 13% on O; and the lowest mode of the waves that double the cell, at the zone-boundary point q = (1, 0, 0), is 80 cm⁻¹, moving the atoms mostly along b, with 32% of its kinetic energy on Ga, 25% on O (10% on O3), 23% on Ge and 19% on Ni. A mode can be low because its atoms are heavy, so these shares needn't show which atom is held most loosely.", "A separate calculation of its harmonic spectrum, by frozen waves, found no imaginary mode at its own wavevectors."]}, "run_times": {"this_property": ["Drawing of randomly displaced supercells: 3 s on 4 vCPUs (AMD EPYC).", "r²SCAN+U single point, 40 runs (spin-polarised): from 30 s (200 atoms, 1 k-point) to 2.0 min (200 atoms, 4 k-points) on 16 vCPUs (AMD EPYC), summing to 41 min.", "PBEsol+U single point (40 atoms, 24 k-points, spin-polarised): 22 s on 4 vCPUs (AMD EPYC).", "PBEsol+U single point (40 atoms, 96 k-points, spin-polarised): 32 s on 16 vCPUs (AMD EPYC).", "PBEsol+U relaxation (40 atoms, 24 k-points, spin-polarised, 5 steps): 18 s on 16 vCPUs (AMD EPYC).", "PBEsol+U single point with band energies, 3 runs (40 atoms, 96 k-points, spin-polarised): from 32 s (bands at 15 k-points) to 54 s (bands at 47 k-points) on 16 vCPUs (AMD EPYC), summing to 2.1 min.", "PBEsol+U DFPT permittivity and Born charges with their ground state (40 atoms, 45 k-points, further k-points of its own for the field's response, spin-polarised): 4.2 min on 16 vCPUs (AMD EPYC).", "phono3py and FourPhonon, phonon Boltzmann transport with three-phonon scattering and randomly sampled four-phonon processes, after a fit of force constants to given forces (20 atoms, 350 three-phonon q-points): 7.2 min on 16 vCPUs (AMD EPYC).", "Together these used 15 vCPU-hours."]}}